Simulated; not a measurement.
{"material": "amorphous In₃₅Zn₂₇Sn₂₆Hf₁₂ oxide", "family": "amorphous oxide semiconductors", "design": {"base": "In", "second": "Zn", "second_percent": 27, "third": "Hf", "third_percent": 12, "fourth": "Sn", "fourth_percent": 26}, "nominal_atomic_percent": {"Hf": 4.7, "In": 13.7, "O": 60.86, "Sn": 10.18, "Zn": 10.57}, "method": "One cell of this glass, which learned potentials quenched from the melt and DFT then relaxed. One cell's values scatter about the glass's. Springs kept the hot anions from pairing. So fast a quench leaves more disorder than a real glass has, and the composition may really crystallise or unmix. VASP then calculated the cells in r²SCAN+rVV10 at one k-point, without spin. A cell counts as relaxed if no force is over 0.15 eV/Å. A learned potential proposes how the ions follow a strain or a field, and directions in which it slides are pinned. That can leave one cell's modulus a fifth too high. The moduli are Voigt's averages, an upper bound. Neighbours are counted within 1.32 times the cation's usual distance to its three nearest anions, and their means are over the cations. The mean bond length averages each kind of bond's median. The formation energy is from the elements' crystals and molecules, whose runs had their own cutoff and k-meshes, with no correction. The electrons' responses are plain r²SCAN's. ε∞ is from our DFT code, by perturbation theory on a 3×3×3 mesh, with the cells as VASP had relaxed them. The ions' part of κ is VASP's, with Born charges from a finite field at one k-point. The spectrum is VASP's, of independent electrons on a 3×3×3 mesh, with the empty bands raised by HSE06's shift. Tauc's line is fitted where α is 30,000 to 200,000 per cm, and no gap is given where it ends well below the cells' lowest transitions. The index is at 633 nm, from our DFT code's ε∞, with that spectrum's dispersion.", "check_against_measurements": {"summary": "Against measurements on dense films and bulk glasses of oxides and oxynitrides, this method's mean error, and its root-mean-square error in a change, were: density 1% low and 5% (45 cases); Young's modulus 18% low and 21% (29 cases); index 1% high and 3% (34 cases); dielectric constant κ 3% low and 37% (76 cases); Tauc gap 13% low and 23% (31 cases, and 1 with no value). Over amorphous materials of all sorts, they were 1% high and 2% for 50 bond lengths, and 1% high and 13% for 53 coordination numbers. No formation energy or thermal conductivity was compared. Those cases had ε∞ from VASP's finite field at one k-point, so the index and κ with our DFT code's ε∞ haven't been compared with measurements.", "properties": {"density": {"bar": "met", "least_change_taken_as_resolved": "12%"}, "Young's modulus": {"bar": "missed, with an error in a change of 21% (23% among films), against a bar of 11% and 64% for predicting no change", "least_change_taken_as_resolved": "26%"}, "refractive index": {"bar": "missed, with an error in a change of 4.1% among films, against a bar of 3.5% and 19% for predicting no change", "least_change_taken_as_resolved": "7%"}, "dielectric constant κ": {"bar": "missed, with an error in a change of 37% (45% among films), against a bar of 15% and 90% for predicting no change", "least_change_taken_as_resolved": "57%"}, "mean bond length": {"bar": "missed, with an error in a change of 2.7% among films, against a bar of 2% and 22% for predicting no change", "least_change_taken_as_resolved": "4%"}, "mean coordination number": {"bar": "missed, with an error in a change of 13% (15% among films), against a bar of 10% and 69% for predicting no change", "least_change_taken_as_resolved": "17%"}}}, "atoms_in_the_cell": {"Hf": 4, "In": 14, "O": 62, "Sn": 11, "Zn": 11}, "density_g_per_cm3": 6.99, "youngs_modulus_gpa": 123.843, "mean_coordination": 5.575, "mean_bond_length_angstrom": 2.103, "formation_energy_ev_per_atom": -1.973, "static_dielectric_constant": 16.718, "refractive_index": 2.147, "bulk_modulus_gpa": 119.39, "shear_modulus_gpa": 46.659, "electronic_dielectric_constant": 4.396, "hse06_gap_between_levels_at_gamma_ev": 2.556, "failures": [], "structure_from_the_learned_potential": {"cubic_cell_side_angstrom": 10.839, "positions_angstrom": {"Hf": [[2.059, 7.201, 9.717], [10.627, 0.281, 2.412], [0.124, 9.908, 10.048], [9.749, 6.895, 0.022]], "In": [[9.278, 8.151, 3.389], [2.559, 2.977, 2.257], [6.967, 10.434, 3.636], [4.78, 8.482, 3.92], [3.646, 3.68, 9.885], [8.237, 1.514, 0.778], [0.733, 4.729, 7.921], [9.621, 10.282, 6.16], [6.859, 8.617, 0.826], [5.513, 0.674, 6.403], [5.267, 0.615, 1.071], [8.185, 2.132, 4.302], [3.315, 3.382, 6.28], [5.547, 3.368, 3.034]], "O": [[10.319, 3.418, 9.054], [9.632, 8.349, 5.375], [8.052, 8.669, 7.423], [0.883, 9.757, 6.257], [6.148, 10.61, 8.128], [2.163, 2.539, 0.252], [7.639, 0.458, 5.559], [5.73, 4.648, 8.787], [7.603, 4.537, 2.93], [9.607, 3.564, 4.804], [0.067, 1.615, 6.813], [8.027, 1.275, 9.133], [1.283, 0.722, 9.218], [9.849, 5.062, 0.872], [7.84, 3.362, 7.595], [2.183, 6.511, 2.479], [6.816, 1.582, 2.533], [10.227, 6.059, 3.772], [7.544, 5.941, 6.247], [5.914, 6.582, 0.677], [1.403, 1.374, 3.261], [7.119, 8.331, 4.092], [6.374, 8.471, 9.616], [4.532, 5.138, 6.281], [6.366, 3.137, 4.943], [0.237, 9.17, 2.967], [0.815, 3.945, 3.023], [2.474, 1.49, 5.684], [1.245, 4.132, 5.764], [4.121, 1.596, 2.537], [0.567, 8.03, 0.403], [8.752, 10.253, 2.524], [7.096, 10.663, 0.146], [3.664, 10.637, 7.52], [5.631, 9.597, 2.175], [5.002, 6.562, 3.128], [2.439, 3.391, 8.202], [1.495, 8.986, 8.967], [3.106, 5.547, 10.5], [3.972, 7.699, 8.625], [5.007, 2.123, 10.252], [9.149, 8.85, 10.246], [3.221, 7.934, 0.583], [4.077, 10.367, 10.576], [5.018, 8.066, 5.987], [9.452, 2.322, 2.378], [10.379, 6.181, 6.893], [0.29, 6.161, 9.568], [3.292, 3.975, 4.097], [8.336, 6.178, 9.507], [2.184, 6.229, 7.877], [5.035, 10.675, 4.628], [10.042, 0.812, 4.443], [4.325, 4.173, 1.546], [10.187, 0.813, 0.345], [1.365, 10.406, 1.007], [5.214, 2.557, 7.266], [7.536, 3.308, 10.794], [9.786, 10.478, 8.338], [8.384, 7.359, 1.65], [3.0, 9.38, 3.379], [2.2, 6.991, 5.296]], "Sn": [[1.745, 0.326, 7.3], [6.552, 2.696, 9.11], [3.662, 6.876, 6.761], [1.711, 5.422, 4.12], [4.668, 9.518, 8.909], [1.872, 8.586, 1.96], [9.635, 4.352, 2.696], [7.869, 9.986, 9.008], [6.361, 4.343, 6.637], [0.536, 2.326, 4.94], [4.005, 6.194, 1.383]], "Zn": [[0.554, 7.817, 6.078], [2.59, 0.645, 10.706], [8.868, 6.958, 7.79], [8.945, 4.339, 10.04], [6.317, 6.311, 9.642], [0.457, 2.276, 10.2], [3.198, 0.413, 3.922], [9.383, 2.027, 7.951], [9.306, 5.454, 5.455], [6.846, 6.209, 2.476], [7.025, 7.889, 5.972]]}}, "structure_relaxed_by_dft": {"cubic_cell_side_angstrom": 10.824, "positions_angstrom": {"Hf": [[2.066, 7.207, 9.702], [10.62, 0.294, 2.405], [0.121, 9.903, 10.034], [9.737, 6.883, 0.021]], "In": [[9.28, 8.133, 3.386], [2.555, 2.97, 2.243], [6.962, 10.412, 3.633], [4.767, 8.466, 3.908], [3.654, 3.688, 9.864], [8.225, 1.513, 0.79], [0.726, 4.733, 7.91], [9.607, 10.262, 6.151], [6.893, 8.614, 0.826], [5.503, 0.658, 6.399], [5.257, 0.608, 1.078], [8.163, 2.139, 4.3], [3.306, 3.364, 6.274], [5.522, 3.372, 3.043]], "O": [[10.298, 3.425, 9.032], [9.61, 8.331, 5.37], [8.026, 8.661, 7.407], [0.889, 9.716, 6.236], [6.13, 10.602, 8.134], [2.163, 2.557, 0.241], [7.623, 0.457, 5.555], [5.716, 4.637, 8.782], [7.601, 4.525, 2.936], [9.598, 3.557, 4.799], [0.058, 1.587, 6.805], [8.029, 1.265, 9.083], [1.276, 0.736, 9.208], [9.844, 5.041, 0.862], [7.824, 3.363, 7.575], [2.185, 6.507, 2.47], [6.806, 1.588, 2.55], [10.225, 6.053, 3.763], [7.523, 5.936, 6.24], [5.915, 6.588, 0.695], [1.393, 1.379, 3.254], [7.112, 8.297, 4.063], [6.364, 8.456, 9.61], [4.513, 5.133, 6.284], [6.347, 3.143, 4.945], [0.231, 9.159, 2.954], [0.824, 3.947, 2.997], [2.467, 1.467, 5.684], [1.244, 4.123, 5.751], [4.112, 1.593, 2.538], [0.573, 8.031, 0.385], [8.733, 10.244, 2.502], [7.08, 10.666, 0.136], [3.662, 10.597, 7.509], [5.632, 9.574, 2.165], [4.983, 6.533, 3.148], [2.433, 3.409, 8.191], [1.53, 9.012, 8.953], [3.101, 5.551, 10.481], [3.977, 7.668, 8.619], [4.994, 2.112, 10.239], [9.122, 8.844, 10.254], [3.225, 7.935, 0.581], [4.067, 10.358, 10.57], [5.01, 8.065, 5.979], [9.452, 2.31, 2.372], [10.349, 6.164, 6.882], [0.297, 6.157, 9.552], [3.302, 3.964, 4.09], [8.322, 6.178, 9.502], [2.153, 6.259, 7.851], [5.033, 10.65, 4.62], [10.022, 0.799, 4.435], [4.322, 4.17, 1.536], [10.174, 0.815, 0.335], [1.366, 10.404, 1.014], [5.195, 2.541, 7.263], [7.517, 3.289, 10.768], [9.791, 10.423, 8.327], [8.391, 7.33, 1.655], [2.995, 9.368, 3.376], [2.202, 6.978, 5.274]], "Sn": [[1.741, 0.286, 7.304], [6.538, 2.664, 9.087], [3.652, 6.875, 6.744], [1.711, 5.411, 4.104], [4.658, 9.495, 8.913], [1.872, 8.577, 1.957], [9.631, 4.345, 2.69], [7.858, 9.97, 8.988], [6.339, 4.342, 6.635], [0.535, 2.309, 4.947], [4.011, 6.192, 1.381]], "Zn": [[0.548, 7.781, 6.079], [2.587, 0.664, 10.684], [8.823, 6.934, 7.768], [8.918, 4.335, 10.024], [6.296, 6.306, 9.639], [0.456, 2.292, 10.181], [3.187, 0.412, 3.927], [9.367, 2.054, 7.914], [9.286, 5.437, 5.445], [6.844, 6.214, 2.506], [7.012, 7.882, 5.953]]}}, "run_times": ["r²SCAN response to a field in our DFT code, 4 runs (100 to 102 atoms): 33 to 39 s each on one H100."]}